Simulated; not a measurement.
{"formula": "Ba3Sc2(PO4)4", "space_group": "P2_1/c", "property": "refractive index and optical absorption", "method": {"name": "r²SCAN by independent particles, moved to HSE06's gap, without excitons, local fields, phonons or spin–orbit coupling", "program": "dft", "known_error": "In our tests on 54 crystals with direct gaps over 1.2 eV, it missed the refractive index measured below the gap by 3% on average, while Abbe numbers were about a quarter too high, and absorption near the edge was often only half the measured."}, "notes": ["The onsets share the error of HSE06's gap. In our tests on 19 crystals other than halides to which it gave over 6 eV, HSE06 missed the measured gap, mostly an edge of absorption, by 0.65 eV on average, and was usually too narrow.", "The remaining notes are on the crystal's structure and ground state.", "The gap in r²SCAN is typically 20 to 30% too narrow, by our tests."], "values": {"refractive_index_at_long_wavelengths": 1.69, "electronic_permittivity": 2.86, "refractive_index_at_589_nm": 1.71, "refractive_index_at_589_nm_by_polarisation": {"along b": 1.7, "at 3° from a": 1.7, "nearly perpendicular to the ab plane": 1.72}, "birefringence_at_long_wavelengths": 0.02, "birefringence_at_589_nm": 0.021, "abbe_number": 62, "onset_of_direct_absorption_at_1_per_μm_eV": 6.88, "onset_above_band_gap_eV": 0.07, "onset_of_direct_absorption_at_10_per_μm_eV": 7.03, "direct_absorption_at_589_nm_per_μm": 0, "efficiency_of_an_ideal_solar_cell_0.5_μm_thick_by_direct_absorption_percent": 0.0}, "structure": {"cell": {"a": 8.897, "b": 9.665, "c": 9.151, "beta": 115.1}, "sites": [["Ba", "2a", 0, 0, 0], ["Ba", "4e", 0.2701, 0.1701, 0.451], ["Sc", "4e", 0.2567, 0.6251, 0.2613], ["P", "4e", 0.0345, 0.6392, 0.8563], ["P", "4e", 0.4133, 0.5861, 0.6846], ["O", "4e", 0.0459, 0.0006, 0.7254], ["O", "4e", 0.0852, 0.7123, 0.7334], ["O", "4e", 0.0911, 0.2314, 0.6175], ["O", "4e", 0.1857, 0.6016, 0.0125], ["O", "4e", 0.3081, 0.6131, 0.5038], ["O", "4e", 0.329, 0.0275, 0.2386], ["O", "4e", 0.4074, 0.0465, 0.7835], ["O", "4e", 0.4295, 0.721, 0.7831]], "relaxed_in": "r²SCAN", "starting_structure": "a guess, made by putting other elements into another crystal's structure, and relaxing or resizing it with learned potentials"}, "ground_state": {"method": "r²SCAN", "program": "dft", "energy_above_hull_meV_per_atom": 0, "magnetic_order": "none"}, "notes_on_the_results": {"notes": ["Every transition is moved up by 1.35 eV, which makes the least direct gap 6.81 eV, as in HSE06. That is also its band gap.", "The transition across r²SCAN's least direct gap, at Γ, is weak: its Kane energy 2|p|²/m is 0.06 eV, as a mean over polarisations. The first transition at that point whose mean Kane energy is 1 eV or more lies 0.35 eV higher.", "The polarisations' onsets lie close together: their spread, from where one reaches 1 per μm to where all do, is 0.06 eV.", "Up to 14 eV, the mean ε₂, smoothed by 0.1 eV, has peaks of 1.8 at 7.3 eV and 3.3 at 10.2 eV."]}, "run_times": {"this_property": ["HSE06 single point with band energies (50 atoms, 8 k-points, bands at 5 k-points): 28 s on 32 vCPUs (AMD EPYC).", "r²SCAN single point with independent-particle optics (50 atoms, 24 k-points, 369 bands, k·p interpolation between the k-points): 78 s on 16 vCPUs (AMD EPYC).", "r²SCAN single point with independent-particle optics (50 atoms, 24 k-points, 1 k-point for the optics, 145 empty bands): 38 s on 16 vCPUs (AMD EPYC).", "Together these used 46 vCPU-minutes."]}}